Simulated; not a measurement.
{"step": "SiI2OC(CH3)(CHC(CH3)(O))* → SiIOC(CH3)(CHC(CH3)(O))* + I*", "face": "CsCl-type RuSi(110)", "about": "Part of a network of reactions for the thermal atomic layer deposition of RuSi on itself. The slab was cut from the crystal at rev-vdW-DF2's lattice (a = 2.931 Å), and is 6.3 Å thick, with its lowest 50% of atoms held and Ru and Si outermost. In rev-vdW-DF2 it had the lowest surface energy of 8 endings of 5 low-index faces that aren't polar, each in its smallest cell, at chemical potentials midway between those of the film's equilibria with its two neighbouring solids. In rev-vdW-DF2's tests of this slab with Cl, CO and an adatom, a finer k-mesh than the energies' moved an energy of adsorption by up to 0.03 eV (1.5%), a wider cell (where the site was the same) by 0.02 eV (1.1%), and more held layers by 0.04 eV (2.2%), where the percentages are of those energies' mean size. The film is taken to be this form of the crystal, though it may grow in another, or be amorphous.", "method": "Plane-wave PAW DFT in our DFT code. rev-vdW-DF2 made the structures and vibrations, from starts that learned potentials proposed, and r²SCAN+rVV10, optB88-vdW and RPBE are single points on those structures. optB88-vdW is close kin to rev-vdW-DF2, so their agreement shows little, and RPBE has no dispersion, so it binds large fragments too weakly. A star marks what is adsorbed. Each fragment is alone in its cell on a clean face, where a film that grows is crowded and rough. Energies are electronic, with no zero-point energy unless they say so. The slab is Ru56Si56, with its lowest 56 atoms held, in a cell of 1.70 nm² by 25 Å, with a dipole correction. Its k-mesh is 2×2 shifted for structures and 3×3 for energies, which are extrapolated from a Gaussian smearing of 0.2 eV. Each energy had a search for lower electronic states. rev-vdW-DF2's also tested for a magnet, and the other methods have spin only where it found one. Wavenumbers are with the slab held still, so by the reduced mass the stretch of a bond to one of its atoms is too low, by up to about half where that atom is much the lighter. Reactants and products are each at their lowest found, and apart, from runs that aren't among those timed here. Atoms count as bonded within 1.22 times the sum of their covalent radii plus 0.1 Å, and hollows of different stacking aren't told apart.", "search": "The learned potential PET-MAD began 18 scans and 40 guesses with the bonds half made, and refined the lowest, which it also tried at 24 other places. Another learned potential climbed from 32 copies of the lowest tops. DFT tried 4 of the lowest paths, and a lower one may exist. Moves between sites and conformers are taken to be faster than the step. One calculator jumped between all these structures, which is the likely cause of any warning on its trajectory's energy.", "known_errors": ["Against 15 barriers of small molecules on Ru, Rh, Ir and NiAl, derived from measurements (three are those of functionals that match molecular beams, one of them RPBE), the mean absolute error was 0.41 eV (46% of the mean size) in rev-vdW-DF2, 0.50 (55%) in r²SCAN+rVV10, 0.35 (39%) in optB88-vdW and 0.16 (18%) in RPBE. On average rev-vdW-DF2 put the 7 from the gas 0.56 eV (77%) too low, the 5 splittings on the surface 0.29 eV (31%) too low and the 3 recombinations 0.28 eV (22%) too high. In rev-vdW-DF2, 29 differences between them of over 0.2 eV (0.87 on average) were 58% off, and 86% had the right sign. So rev-vdW-DF2 missed our pass mark (0.2 eV and 25%, with differences under 50% off and 85% right in sign). RPBE met it. Trends between faces are barely tested. No measured case had a halogen, a precursor or a large ligand, or was on Mo or a silicide.", "A random 162 steps were searched again on PET-MAD alone, about three times as hard and from another seed. In rev-vdW-DF2 its top was over 0.1 eV lower (about 14% of a typical barrier) in 24, and that much higher in 11. Only 10 of the lower ones were converged saddles that lead to the products, and those were at most 0.5 eV lower.", "As a test of the program alone, VASP made r²SCAN+rVV10 single points on the same structures for 1099 steps of smaller fragments without spin. Its barriers differed from our DFT code's by a mean 0.004 eV (0.6% of their mean size), and by at most 0.03."], "outcome": "The top is a saddle that was converged on DFT's forces, with a negative curvature along its mode. DFT relaxations from its two sides gave the structures before and after it. Those could stop at 0.05 eV/Å, so either may be a shelf and no true minimum.", "top_above_the_reactants_eV": {"rev-vdW-DF2": 0.19, "r²SCAN+rVV10": 0.34, "optB88-vdW": 0.11, "RPBE": 0.37, "range": "0.26 eV, 103% of their mean size (0.23 eV without RPBE)"}, "reaction_energy_eV": {"rev-vdW-DF2": -0.1, "r²SCAN+rVV10": -0.16, "optB88-vdW": -0.07, "RPBE": -0.11, "range": "0.09 eV, 82% of their mean size (0.09 eV without RPBE)", "signs": "agree"}, "rates": {"about": "By transition-state theory, at kT/h over the highest in free energy of the top and the two sides, with no tunnelling, diffusion or count of equivalent paths. Where two fragments meet, a constant is per site, and is to be multiplied by both coverages. The adsorbate's atoms vibrate harmonically on a rigid slab, with imaginary modes and those under 50 cm⁻¹ raised to that, which understates the entropy of what is loosely bound.", "°C": [200, 300, 400], "forward": {"rev-vdW-DF2_zero_point_change_to_the_top_eV": -0.01, "rev-vdW-DF2_prefactor_over_the_top_at_300_°C_per_s": "4.8e+11", "log10_rate_constant_per_s": {"rev-vdW-DF2": [9.8, 10.1, 10.3], "r²SCAN+rVV10": [8.2, 8.8, 9.2], "optB88-vdW": [10.5, 10.7, 10.9], "RPBE": [7.8, 8.4, 8.9], "range": [2.7, 2.3, 2.0], "range_without_RPBE": [2.3, 1.9, 1.7]}}, "backward": {"rev-vdW-DF2_zero_point_change_to_the_top_eV": 0.01, "rev-vdW-DF2_prefactor_over_the_top_at_300_°C_per_s": "1.5e+11", "log10_rate_constant_per_s": {"rev-vdW-DF2": [8.1, 8.6, 8.9], "r²SCAN+rVV10": [5.8, 6.7, 7.4], "optB88-vdW": [9.2, 9.5, 9.7], "RPBE": [6.0, 6.9, 7.5], "range": [3.4, 2.8, 2.3], "range_without_RPBE": [3.4, 2.8, 2.3]}}}, "in_rev-vdW-DF2": {"apart": {"SiI2OC(CH3)(CHC(CH3)(O))*": "O to 1 Ru; C to 1 Ru (×2); Si to 1 Ru; I to 1 Ru", "SiIOC(CH3)(CHC(CH3)(O))*": "O to 1 Ru; C to 1 Ru; Si to 2 Ru and 1 Si", "I*": "I to 2 Ru"}, "along_the_path": {"before": {"eV_against_the_top_on_the_structures_mesh": -0.18, "parting_Si15–I16_Å": 2.72, "bonded": "C to 1 Ru (×3); O to 1 Si; Si to 1 Ru; I to 1 Ru"}, "top": {"eV_against_the_top_on_the_structures_mesh": 0.0, "parting_Si15–I16_Å": 3.56, "bonded": "C to 1 Ru (×3); O to 1 Si; Si to 1 Ru; I to 1 Ru"}, "after": {"eV_against_the_top_on_the_structures_mesh": -0.11, "parting_Si15–I16_Å": 4.24, "bonded": "C to 1 Ru (×3); O to 1 Si; Si to 1 Ru; I to 2 Ru and 1 Si"}}, "at_the_top": {"bonds_to_the_slab_Å": {"C5–Ru(s)": [2.52], "O6–Si(s)": [1.74], "C7–Ru(s)": [2.36], "C9–Ru(s)": [2.24], "Si15–Ru(s)": [2.28], "I16–Ru(s)": [2.76]}, "own_bonds_Å": {"C1–C5": 1.5, "C5–O6": 1.37, "C5–C7": 1.4, "C7–C9": 1.51, "C9–C10": 1.53, "C9–O14": 1.46, "O14–Si15": 1.63, "Si15–I17": 2.46}, "bader_charge_e": -0.9, "bader_charges_e": {"C1": 0.04, "C5": 0.48, "O6": -1.31, "C7": -0.11, "C9": 0.29, "C10": 0.04, "O14": -1.35, "Si15": 1.6, "I16": -0.33, "I17": -0.45}, "work_function_eV": {"clean": 5.13, "with_it": 4.89}, "d_band_centre_of_the_bonded_atoms_when_clean_eV": -1.32, "largest_move_of_a_slab_atom_Å": 0.46, "wavenumbers_cm-1": "37i 19 38 40 79 88 100 112 142 163 169 199 232 243 259 274 295 330 348 423 442 465 483 579 615 693 811 869 891 941 993 999 1018 1037 1128 1157 1274 1349 1354 1408 1414 1420 1429 1463 2915 2927 2992 3005 3011 3037 3069", "structure_Å": "C1 0.00 0.00 3.14; H2 0.39 0.00 4.17; H3 -1.03 0.38 3.15; H4 0.01 -1.04 2.79; C5 0.90 0.88 2.32; O6 2.15 0.37 2.12; C7 0.67 2.25 2.16; H8 -0.28 2.62 2.57; C9 1.77 3.29 2.10; C10 2.95 3.07 3.04; H11 3.63 3.93 2.97; H12 3.51 2.15 2.81; H13 2.58 3.00 4.08; O14 1.17 4.51 2.63; Si15 0.44 5.87 2.10; I16 -2.72 4.32 2.56; I17 0.23 7.19 4.16; Ru(s) 0.09 1.48 0.01; Si(s) 2.57 0.55 0.44; Ru(s) 2.41 3.17 -0.04; Ru(s) 0.07 6.52 -0.05; Ru(s) -2.37 4.82 -0.13"}}, "notes": ["Whatever has over nine atoms other than H is in a wider cell than the rest. Each energy is taken against its own cell's clean slab."], "run_times": ["a search for a fragment's poses with the learned potential PET-MAD (129 atoms): 905 s on 16 vCPUs (AMD EPYC).", "a search for a step's saddles with the learned potential PET-MAD (129 atoms): 614 s on 16 vCPUs (AMD EPYC).", "rev-vdW-DF2 search for a saddle and its ends in our DFT code, with the learned potential PET-MAD choosing the steps, 2 runs (129 atoms): 1,404 to 2,243 s each on 16 vCPUs (Intel Xeon).", "rev-vdW-DF2 relaxation of a slab in our DFT code (112 atoms): 51 s on 16 vCPUs (AMD EPYC).", "rev-vdW-DF2 single point on a slab in our DFT code, with a search for lower electronic states, 3 runs (112 to 129 atoms): 32 to 689 s each on 16 vCPUs (AMD EPYC).", "r²SCAN+rVV10 single point on a slab in our DFT code, with a search for lower electronic states, 2 runs (112 to 129 atoms): 232 to 1,292 s each on 16 vCPUs (AMD EPYC, Intel Xeon).", "optB88-vdW single point on a slab in our DFT code, with a search for lower electronic states, 2 runs (112 to 129 atoms): 64 to 349 s each on 16 vCPUs (AMD EPYC, Intel Xeon).", "RPBE single point on a slab in our DFT code, with a search for lower electronic states, 2 runs (112 to 129 atoms): 51 to 56 s each on 16 vCPUs (AMD EPYC).", "searches for saddles and their ends with a learned potential, and not DFT (129 atoms): 36 s on one shared H100.", "rev-vdW-DF2 force constants of an adsorbate by finite differences in our DFT code, 3 runs (129 atoms): 881 to 1,199 s each on 16 vCPUs (AMD EPYC)."]}